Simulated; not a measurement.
{"reaction": "TiF3(OH) → TiF2(OH) + F", "what": "Loss of F from trifluoro(hydroxo)titanium as a radical, in the gas", "ligands": {"OH": "hydroxo"}, "about": "Each species is calculated as one uncharged molecule in vacuum, in its lowest form found, whatever its form in a real solid, liquid or vapour. Molecules are chosen to fill series, and some have never been made.", "series": ["Loss of F from MF3(OH) as a radical, in the gas", "Loss of X from Ti(OH)X3 as a radical, in the gas", "Loss of F from TiF3Z as a radical, in the gas", "Loss of F from TiFₙ(OH)₄₋ₙ as a radical, in the gas"], "method": {"program": "The DFT code, in Gaussian basis sets, with all electrons and scalar relativity (X2C).", "structures": "Shapes, conformers and spins were searched with the learned potential OrbMol-v2. The lowest few of each spin were then relaxed in PBE0-D3(BJ), which also gave the harmonic vibrations. That used x2c-TZVPPall on C and H, and the energies' basis on other atoms.", "energies": "Single points on those structures, each with a search for lower electronic states, in x2c-TZVPPall (quadruple zeta from K on) with added diffuse functions, and with no counterpoise correction. Open shells are unrestricted, and so is a singlet where that lowers it. Each species has the spin that is lowest in ωB97M-V, which is the main method. ωB97M(2) is a double hybrid. Its second-order term can fail badly for a partly filled d shell, above all in the first row.", "CCSD(T)": "On restricted Hartree–Fock orbitals, in x2c-TZVPPall, plus MP2's change on going to x2c-QZVPPall with added diffuse functions. Hf to Hg instead have cc-pwCVTZ-PP and cc-pwCVQZ-PP, with core potentials. The valence is correlated, with any shells just under it, and the rest is frozen. It isn't extrapolated to a complete basis.", "thermal_terms": "An ideal gas at 1 bar, of rigid rotors with PBE0-D3(BJ)'s unscaled harmonic vibrations. The entropy of modes under about 100 cm⁻¹ is damped by Grimme's formula. Only one conformer counts, so entropies and free energies of floppy molecules are rough. All the methods share these terms, and the spin–orbit shift.", "charges_and_bond_orders": "Intrinsic charges and spin populations come from the DFT code's own form of intrinsic atomic orbitals, and bond orders are Wiberg–Mayer indices in similar orbitals.", "spin_orbit_coupling": "Only degenerate radicals' first-order lowering is counted, from their PBE0 orbitals, or for a free atom from the DFT code's built-in PBE atom."}, "check_against_measurements": "On 30 measured transition metals' bond enthalpies (nearly all to F, Cl or methyl, and none of them to Zr or Hf), ωB97M-V is off by a mean of 18 kJ/mol (4.8%), and passes the marks that were set beforehand. Its changes between like molecules are 23% off, and 47 of the 49 clear ones have the right sign. The other methods' mean errors are PBE0-D3(BJ) 3.7%, r²SCAN-D4 6.2%, ωB97M(2) 5.3%, CCSD(T) 3.8% on 25. CCSD(T)'s leaves out 1 case with a free Cu atom or opposed spins, withheld by a rule made after this check showed that such values can be far off.", "check_of_the_search": "Of 139 random reactions that were searched again, with 2.5 times the effort and other random starts, 0 of 263 species and 2 of 32 saddles came out over 4 kJ/mol lower. The largest fall in a barrier was 41 kJ/mol (13%). The reaction enthalpies moved by a mean of 0.1 kJ/mol (0.04%). That leaves out 1 whose repeat hadn't ended.", "products_less_reactants": {"enthalpy_at_298_K_kJ_per_mol": {"ωB97M-V": 543.2, "PBE0-D3(BJ)": 545.0, "r²SCAN-D4": 584.5, "ωB97M(2)": 553.4, "CCSD(T)": 553.3}, "agreement": "The 5 values agree on its sign. They span 41 kJ/mol, or 8% of ωB97M-V's.", "its_parts_kJ_per_mol": {"ωB97M-V electronic energy": 549.2, "spin–orbit shift": -1.7, "PBE0-D3(BJ) zero-point energy": -8.6, "heating to 298 K": 4.3}, "PBE0-D3(BJ)_entropy_at_298_K_J_per_mol_K": 142, "ωB97M-V_Gibbs_energy_at_1_bar_kJ_per_mol": {"298 K": 501, "500 K": 472, "700 K": 444}, "D3(BJ)_dispersion's_part_of_PBE0's_value_kJ_per_mol": 2.2}, "the_broken_bond_in_PBE0-D3(BJ)": {"ligand": "F", "distances_Å": {"Ti–F": 1.751}, "bond_order": 0.87, "relaxed_force_constant_N_per_m": 442, "ligand's_intrinsic_charge_e": -0.47, "ligand's_Bader_charge_e": -0.64, "electronic_energy_to_part_the_unrelaxed_fragments_kJ_per_mol": 591, "their_relaxation_afterwards_kJ_per_mol": {"the rest": -40, "the ligand": 0}}, "ceilings_on_the_rate": {"method": "A rough ceiling, as no path was searched: the equilibrium constant, times the rate at which the two products would rejoin if every collision of hard spheres 5 Å across did so, and at most kT/h. A barrier to rejoining, a change of spin or the need to line up makes the real rate lower, perhaps by powers of ten. It's the forward rate alone, in the high-pressure limit, so a small molecule at a reactor's pressure can be far slower, and a surface far faster. The rates aren't checked against measurements, and an error of 10 kJ/mol changes one 8-fold at 300 °C. The methods share their entropies, whose error can be tenfold too, and isn't in the spread.", "200 °C": {"log10_of_the_rate_per_s": {"ωB97M-V": -42.6, "PBE0-D3(BJ)": -42.8, "r²SCAN-D4": -47.1, "ωB97M(2)": -43.7, "CCSD(T)": -43.7}, "spread_across_methods_in_powers_of_ten": 4.6, "in_ωB97M-V": {"set_by": "the products' parting", "ΔH_kJ_per_mol": 544, "log10_of_the_prefactor_of_exp(−ΔH/RT)_per_s": 17.5}}, "300 °C": {"log10_of_the_rate_per_s": {"ωB97M-V": -32.2, "PBE0-D3(BJ)": -32.3, "r²SCAN-D4": -35.9, "ωB97M(2)": -33.1, "CCSD(T)": -33.1}, "spread_across_methods_in_powers_of_ten": 3.8, "in_ωB97M-V": {"set_by": "the products' parting", "ΔH_kJ_per_mol": 544, "log10_of_the_prefactor_of_exp(−ΔH/RT)_per_s": 17.4}}, "400 °C": {"log10_of_the_rate_per_s": {"ωB97M-V": -24.8, "PBE0-D3(BJ)": -25.0, "r²SCAN-D4": -28.0, "ωB97M(2)": -25.6, "CCSD(T)": -25.6}, "spread_across_methods_in_powers_of_ten": 3.2, "in_ωB97M-V": {"set_by": "the products' parting", "ΔH_kJ_per_mol": 544, "log10_of_the_prefactor_of_exp(−ΔH/RT)_per_s": 17.4}}}, "species": [{"species": "TiF3(OH)", "name": "trifluoro(hydroxo)titanium", "formula": "HF3OTi", "spin": "singlet", "starts_relaxed": {"by the learned potential": 24, "by DFT, until clearly higher": 3}, "in_PBE0-D3(BJ)": {"bonds_to_the_centre": [{"ligand": "F", "count": 3, "distances_Å": {"Ti–F": 1.75}, "bond_order": 0.87, "relaxed_force_constant_N_per_m": 442, "ligand's_intrinsic_charge_e": -0.47}, {"ligand": "OH", "count": 1, "distances_Å": {"Ti–O": 1.766}, "bond_order": 1.08, "relaxed_force_constant_N_per_m": 388, "ligand's_intrinsic_charge_e": -0.34}], "angles_degrees": {"F–Ti–F": [108, 110], "F–Ti–O": [109, 110]}, "centre's_charge_e": {"intrinsic": 1.74, "Bader": 2.45}, "dipole_moment_D": 2.38, "highest_filled_level_eV": -10.58, "orbital_gap_eV": 8.07, "zero_point_energy_kJ_per_mol": 51.2, "entropy_at_298_K_J_per_mol_K": 345, "strongest_harmonic_infrared_bands_[cm⁻¹,km/mol]": [[360, 137], [782, 239], [793, 261], [830, 254], [3944, 264]], "atoms_Å": "Ti 0.000 0.000 0.000; F -0.540 -1.532 -0.651; F -1.399 0.838 0.635; F 1.175 -0.262 1.269; O 0.748 0.964 -1.277; H 0.523 1.330 -2.132"}}, {"species": "TiF2(OH)", "name": "difluoro(hydroxo)titanium", "formula": "HF2OTi", "spin": "doublet", "⟨S²⟩_in_ωB97M-V": 0.751, "starts_relaxed": {"by the learned potential": 24, "by DFT, until clearly higher": 5}, "in_PBE0-D3(BJ)": {"bonds_to_the_centre": [{"ligand": "F", "count": 2, "distances_Å": {"Ti–F": 1.779}, "bond_order": 0.8, "relaxed_force_constant_N_per_m": 400, "ligand's_intrinsic_charge_e": -0.53}, {"ligand": "OH", "count": 1, "distances_Å": {"Ti–O": 1.777}, "bond_order": 1.03, "relaxed_force_constant_N_per_m": 293, "ligand's_intrinsic_charge_e": -0.41}], "angles_degrees": {"F–Ti–F": [120], "F–Ti–O": [119, 121]}, "centre's_charge_e": {"intrinsic": 1.47, "Bader": 2.02}, "centre's_intrinsic_spin_population": 1.04, "dipole_moment_D": 2.47, "highest_filled_level_eV": -6.64, "orbital_gap_eV": 4.75, "zero_point_energy_kJ_per_mol": 42.6, "entropy_at_298_K_J_per_mol_K": 329, "strongest_harmonic_infrared_bands_[cm⁻¹,km/mol]": [[342, 141], [659, 22], [754, 256], [809, 287], [4001, 253]], "atoms_Å": "Ti 0.000 0.000 0.000; F -1.336 0.960 -0.678; F 0.044 -0.371 1.740; O 1.285 -0.579 -1.083; H 2.055 -0.976 -1.478"}}, {"species": "F", "name": "fluorine atom", "formula": "F", "smiles": "[F]", "spin": "doublet", "⟨S²⟩_in_ωB97M-V": 0.752}], "run_times": ["search over shapes, conformers and spins, with the learned potential OrbMol-v2, 2 runs (5 to 6 atoms): 19 to 28 s each on 4 vCPUs (AMD EPYC).", "PBE0-D3(BJ) relaxations and vibrations, in the DFT code, 3 runs (1 to 6 atoms): 4 to 346 s each on 4 vCPUs (AMD EPYC).", "single points in four functionals, with PBE0's charges and bond orders, in the DFT code, 3 runs (1 to 6 atoms): 3 to 99 s each on 4 vCPUs (AMD EPYC).", "CCSD(T) in a triple-zeta basis, and MP2 in a quadruple-zeta one, in the DFT code, 2 runs (5 to 6 atoms): 31 to 89 s each on 8 vCPUs (AMD EPYC).", "CCSD(T) in a triple-zeta basis, and MP2 in a quadruple-zeta one, in the DFT code (1 atoms): 4 s on 4 vCPUs (AMD EPYC).", "PBE0-D3(BJ) single points of the two unrelaxed fragments, in the DFT code (5 atoms): 12 s on 4 vCPUs (AMD EPYC)."]}